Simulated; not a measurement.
{"formula": "Sb2S3", "space_group": "P2_1/c", "property": "lattice thermal conductivity", "of": {"temperature_K": 600}, "method": {"name": "the phonons' Boltzmann equation with three-phonon, four-phonon and isotope scattering, and wave-like tunnelling between branches, on forces from r²SCAN+rVV10", "program": "The DFT code, phono3py 4.13 and FourPhonon 1.3, with our own scripts for the force constants", "known_error": "In our test of r²SCAN+rVV10 near 300 K on 14 crystals of layers or chains, and none of molecules, it was typically a factor of 1.4 from the measured value, and mostly too high."}, "notes": ["The conductivity is a mean over directions, for the perfect lattice as it is at 0 K, whether or not that survives to this temperature.", "The force constants were fitted to the forces in 70 randomly displaced supercells, with Born charges found by perturbation theory with r²SCAN.", "The strongest bonds set the cubic forces' share, which says little of a loosely held atom.", "The carriers' medians are weighted by the heat that each mode carries, and that of the free path needn't be the product of the other two. These medians follow whichever modes still carry the heat, so more scattering can raise them.", "Branches are counted from the lowest at each wavevector.", "The phonons' mesh has 325 wavevectors, and a listed mode's share of the heat is that of all its equivalent wavevectors together. The modes nearest Γ also stand for the longer waves that the mesh misses, so their shares, and those of the lowest frequencies, depend on the mesh. The four-phonon rates are sampled at random, so the lifetime and share of a mode that is scattered mostly that way can be far off.", "Tunnelling between branches is in the conductivity, and is left out of the shares of the heat and of the medians.", "An element's sites are numbered in the order in which the structure lists them.", "Wavevectors q are in the reciprocal axes of the conventional cell.", "The values leave out spin–orbit coupling.", "The remaining notes are on the crystal's structure and ground state.", "The gap in r²SCAN+rVV10 is typically 20 to 30% too narrow, by our tests."], "caution": "Some of these results are doubtful; see the notes after them.", "structure": {"cell": {"a": 4.248, "b": 9.823, "c": 13.172, "beta": 108.32}, "sites": [["Sb", "4e", 0.1125, 0.1781, 0.4885], ["Sb", "4e", 0.3911, 0.1751, 0.7625], ["S", "4e", 0.0843, 0.6071, 0.6017], ["S", "4e", 0.3576, 0.1018, 0.348], ["S", "4e", 0.4101, 0.7072, 0.3767]], "relaxed_in": "r²SCAN+rVV10", "starting_structure": "a calculated one from the Open Quantum Materials Database"}, "values": {"conductivity_W_per_m_K": 0.94, "conductivity_by_axis_W_per_m_K": {"a": null, "b": null, "c": null}, "principal_conductivities_W_per_m_K": [null, null, 1.5], "isotopically_pure_conductivity_W_per_m_K": 0.95, "conductivity_in_100_nm_grains_W_per_m_K": 0.81, "frequency_below_which_heat_is_carried_in_100_nm_grains_cm-1": {"50%": 39, "90%": 113}, "percent_of_heat_by_the_lowest_three_branches_in_100_nm_grains": 47, "lattice_thermal_diffusivity_mm2_per_s": 0.6, "isochoric_heat_capacity_MJ_per_m3_K": 1.56, "heat_carriers": {"median_free_path_nm": 9.5, "median_speed_km_per_s": 1.5, "median_lifetime_ps": 6.1, "percent_of_heat_capacity_that_carries_half_the_heat": 1.5}, "frequency_below_which_heat_is_carried_cm-1": {"50%": 36, "90%": 95}, "percent_of_heat_by_frequency_cm-1": {"0 to 20": 20, "20 to 40": 37, "40 to 60": 23, "60 to 80": 9, "80 to 100": 1, "100 to 120": 2, "120 to 140": 2, "140 to 160": 2, "over 160": 4}, "percent_of_heat_by_branch": {"1": 15, "2": 16, "3": 22, "4": 6, "5": 7, "6": 3, "7 to 60": 32}, "modes_that_carry_the_most_heat": [{"branch": 3, "at": "q = (0, 0, 1/5)", "equivalent_wavevectors": 2, "frequency_cm-1": 24, "speed_km_per_s": 4.3, "lifetime_ps": 28, "percent_of_heat": 4.9}, {"branch": 3, "at": "q = (0, 1/5, 1/5)", "equivalent_wavevectors": 4, "frequency_cm-1": 27, "speed_km_per_s": 3.2, "lifetime_ps": 14, "percent_of_heat": 3.0}, {"branch": 3, "at": "q = (1/13, 0, 0)", "equivalent_wavevectors": 2, "frequency_cm-1": 19, "speed_km_per_s": 3.5, "lifetime_ps": 18, "percent_of_heat": 2.5}, {"branch": 2, "at": "q = (0, 0, 1/5)", "equivalent_wavevectors": 2, "frequency_cm-1": 12, "speed_km_per_s": 2.2, "lifetime_ps": 40, "percent_of_heat": 1.8}, {"branch": 3, "at": "q = (1/13, 1/5, 0)", "equivalent_wavevectors": 4, "frequency_cm-1": 25, "speed_km_per_s": 2.7, "lifetime_ps": 9.6, "percent_of_heat": 1.5}, {"branch": 3, "at": "q = (1/13, 1/5, −1/5)", "equivalent_wavevectors": 4, "frequency_cm-1": 26, "speed_km_per_s": 2.9, "lifetime_ps": 8.3, "percent_of_heat": 1.4}, {"branch": 3, "at": "q = (1/13, 0, −1/5)", "equivalent_wavevectors": 2, "frequency_cm-1": 23, "speed_km_per_s": 3.6, "lifetime_ps": 9.7, "percent_of_heat": 1.4}, {"branch": 3, "at": "q = (0, 1/5, 0)", "equivalent_wavevectors": 2, "frequency_cm-1": 18, "speed_km_per_s": 2.5, "lifetime_ps": 16, "percent_of_heat": 1.3}], "heat_capacity_weighted_anharmonic_linewidth_percent_of_frequency": 4.2, "cubic_forces_at_classical_thermal_displacements_percent_of_harmonic": 25, "four_phonon_percent_of_heat_carrying_phonons_scattering": 17, "tunnelling_percent_of_conductivity": 17}, "ground_state": {"method": "r²SCAN+rVV10", "program": "dft", "energy_above_hull_meV_per_atom": 34, "magnetic_order": "none"}, "notes_on_the_results": {"notes": ["The direction of the lowest principal value lies along b.", "The lowest value by direction isn't settled, since much of it is tunnelling between modes, which this method overestimates across weakly bound layers or chains. So only the highest counts as a value.", "The conductivity would be 19% higher without four-phonon scattering, and 1% lower in the relaxation-time approximation.", "Our own correction for the longest sound waves, which phono3py's mesh samples poorly, gives 10% of the conductivity.", "The grains' walls are taken to scatter every phonon. The conductivity in grains includes 0.16 W/(m K) of tunnelling, which was calculated again with the walls' scattering added to the modes' widths.", "Tunnelling isn't calculated again for the mean values without four-phonon scattering and with one isotope of each element, but is held at 0.16 W/(m K).", "By the fitted force constants, the lowest optical mode at Γ is 28 cm⁻¹, with 77% of its kinetic energy on Sb (39% on Sb1 and 38% on Sb2) and 23% on S (12% on S2); and the lowest mode of the waves that double the cell, at q = (0, 1/2, 0), is 20 cm⁻¹, moving the atoms mostly along a, with 73% of its kinetic energy on Sb (38% on Sb2 and 35% on Sb1) and 27% on S. Under 40 cm⁻¹ the fit can be off by tens of cm⁻¹, and can hide a weak instability. A mode can be low because its atoms are heavy, so these shares needn't show which atom is held most loosely.", "At 600 K its phonons are strongly damped. Heat then also shifts their frequencies, which is left out, and can change the value by a third or more.", "A separate calculation of its harmonic spectrum, by frozen waves, found no imaginary mode at its own wavevectors.", "The remaining notes are on the crystal's structure and ground state.", "The crystal lies 34 meV per atom above another structure of this formula, one from the Materials Project in space group Pnma, whose strongest bonds, judged by their lengths, form chains."]}, "run_times": {"this_property": ["Drawing of randomly displaced supercells: 2 s on 4 vCPUs (Intel Xeon).", "r²SCAN+rVV10 single point, 74 runs: from 9 s (60 atoms, 4 k-points) to 80 s (100 atoms, 4 k-points) on 16 vCPUs, summing to 28 min.", "r²SCAN DFPT permittivity and Born charges with their ground state (20 atoms, 32 k-points, further k-points of its own for the field's response): 79 s on 16 vCPUs (AMD EPYC).", "phono3py and FourPhonon, phonon Boltzmann transport with three-phonon scattering and randomly sampled four-phonon processes, after a fit of force constants to given forces (20 atoms, 325 three-phonon q-points): 3.8 min on 16 vCPUs (AMD EPYC).", "Together these used 8.7 vCPU-hours."]}}